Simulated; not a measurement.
{"formula": "Ca2Au2InAl3", "space_group": "Cm", "property": "orbital make-up of the electronic states", "method": {"name": "r²SCAN, with Löwdin's projections of the states", "program": "our DFT code", "known_error": "In our tests on 61 crystals, our DFT code and VASP agreed within 0.05 eV on a centre and 1 point on a share nine times in ten, but another choice of orbitals often changes a share by 10 to 60% of itself, and typically moves a centre by 0.1 eV, or by 0.3 for an early metal's d and 0.7 for a metal's p."}, "notes": ["Our DFT code projects the states on free atoms' orbitals, made orthogonal by Löwdin's method, and our own script averages over energy, so counts and shares are approximate.", "A shell's centre is the mean energy of the middle 80% of its filled states, over all its element's atoms, and its marks are the means around their 10% and 90% points. Its count includes its share of the bonds, so a formally empty shell has one too.", "Energies are from the Fermi level, and states are counted down to −12 eV, or −17 for In 5s, In 5p and Al 3p. A shell may have gaps between its marks, so its centre is a mean and needn't be a level. Weight in a distant band can pull a mark far out, and the centre too.", "Densities of states are of both spins, and are converged to about 5%, except beside narrow peaks and in dips. Those at the Fermi level are averaged over about 0.1 eV, so beside a steep edge they take in its tail.", "The rest of the states lies in shells that aren't named, such as most elements' outer s, or in no orbital, as between the atoms. Most metals' empty p shells aren't projected on, so their neighbours' counts and shares take in part of that weight.", "The empty d shell of Ca is projected on for the shares, and not for the counts.", "The d shell of Ca is wide enough to take in part of the neighbours' states, so its weight at the Fermi level can be too high.", "These states are calculated without spin–orbit coupling, which would split Au 5d and In 5p."], "structure": {"cell": {"a": 10.521, "b": 4.41, "c": 7.193, "beta": 90.42}, "sites": [["Ca", "2a", 0, 0, 0], ["Ca", "2a", 0.1455, 0, 0.515], ["Au", "2a", 0.2794, 0, 0.004], ["Au", "2a", 0.8548, 0, 0.5289], ["In", "2a", 0.4459, 0, 0.3125], ["Al", "2a", 0.4298, 0, 0.709], ["Al", "2a", 0.71, 0, 0.8217], ["Al", "2a", 0.7238, 0, 0.2065]], "relaxed_in": "r²SCAN", "starting_structure": "a calculated one from the Open Quantum Materials Database"}, "values": {"filled_shells": {"Au 5d": {"electrons_per_atom": 9.6, "centre_eV": -5.58, "lower_mark_eV": -6.5, "upper_mark_eV": -4.5}, "In 5s": {"electrons_per_atom": 1.3, "centre_eV": -5.81, "lower_mark_eV": -8.6, "upper_mark_eV": -1.9}, "In 5p": {"electrons_per_atom": 2.6, "centre_eV": -2.85, "lower_mark_eV": -6.8, "upper_mark_eV": -0.5}, "Al 3p": {"electrons_per_atom": 2.6, "centre_eV": -2.96, "lower_mark_eV": -6.9, "upper_mark_eV": -0.5}}, "states_at_the_fermi_level_per_eV_per_atom": 0.29, "mean_states_per_eV_per_atom_in_ranges_from_the_fermi_level": {"−1.5 to 0 eV": 0.43, "−0.3 to 0 eV": 0.34, "0 to 0.3 eV": 0.29, "0 to 1.5 eV": 0.29}, "shares_at_the_fermi_level_percent": {"Al 3p": 36, "Ca 3d": 28, "In 5p": 13, "Au 5d": 4, "In 5s": 1, "the rest": 17}, "states_at_the_fermi_level_per_eV_per_atom_of_its_element": {"Ca 3d": 0.33, "Au 5d": 0.047, "In 5s": 0.03, "In 5p": 0.3, "Al 3p": 0.28}}, "ground_state": {"method": "r²SCAN", "program": "our DFT code", "energy_above_hull_meV_per_atom": 33, "magnetic_order": "none"}, "notes_on_the_results": {"notes": ["Within 1.5 eV of the Fermi level the density of states, per eV and atom and averaged over about 0.1 eV, is highest (0.61) at the upper end of that range. Within 1.5 eV of the Fermi level it is lowest (0.16) at +0.85 eV."]}, "run_times": {"this_property": ["Our DFT code, r²SCAN single point with density of states, 2 runs (8 atoms, 405 k-points, 2,304-point k-mesh for the density of states): 48 to 61 s each on 16 vCPUs (AMD EPYC).", "Of these, the runs added for the analysis of the shells (methods run: r²SCAN) used 16 vCPU-minutes.", "Of these, the runs added for the analysis of the Fermi level (methods run: r²SCAN) used 13 vCPU-minutes.", "A calculation may also rest on runs that weren't added for it."]}}